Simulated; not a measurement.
{"film": "amorphous SnO₂", "guest": "Cu", "method": "Plane-wave PAW DFT in our DFT code, at Γ, in fixed periodic cells with one added atom of the guest. Many starts were proposed by a learned potential, and r²SCAN found every structure here, with a cutoff of 330 eV, coarse grids and a held total spin. Energies are single points at those structures, with a free spin and the program's search for lower electronic states, in r²SCAN, r²SCAN+rVV10 and PBEsol at 570 eV, and in HSE06 and DD-PBE0 at 510 eV. (The cutoffs are smooth, and the program's warnings quote their upper ends, 10% higher.) Another method may prefer another site, spin or path than r²SCAN's. DD-PBE0 is PBE0 with 1/ε∞ of exact exchange, here 0.23. A full shell with a wide gap was tested for a magnetic state only in r²SCAN. There is no spin–orbit coupling, and no thermal or zero-point term. A cell's highest filled and lowest empty Kohn–Sham levels are given where they lie at the guest, shifted for its images, which can put them outside the gap.", "cells": "The film is modelled by 6 periodic cells, with no surface, which were chosen from 8 for a low energy and a wide gap. First the learned potential PET-MAD-S 1.6 quenched them from the melt at a median rate of about 60 K/ps, with springs to keep hot anions from pairing. r²SCAN, in an earlier build of our DFT code, then aged each by keeping whichever of over 100 local disturbances lowered it, and r²SCAN+rVV10 relaxed it to zero stress. This record uses 2 of them.", "check_against_measurements": "We found no measured energy of solution or charge level to check these against. Ten ions' bonds in silica, two silicate glasses and As₂Se₃ were a mean of 3.7% from those in X-ray absorption, and mostly too long, which missed our mark of 3%. The measured ions have compensating charges nearby, which these lack, and six are in a glass of another composition.", "known_errors": "Cells scatter by a median 0.14 eV, and in 10 trials another seed's first search moved the stablest energy by a mean of 0.15 eV (each about 6% of a typical one), and at worst by 0.65 eV. In cells four times as large, 9 energies at charge +1 moved by a mean of 0.02 eV (about 1%), 16 at +2 by 0.10 eV (2%), and 10 at higher charges by 0.25 eV (5%), and at worst by 0.53 eV. About a tenth of charged sites have a potential that is centred away from the guest, and can be further off. VASP's r²SCAN, at the same structures, differed from 21 energies of solution by a mean of 0.04 eV (1.5%). A search twice as hard found a site over 0.1 eV lower for 16 of 81 charges, and ended that much higher for 3. Real films have rarer and deeper sites, and other defects, than a few small cells do, and their density may differ.", "film_alone": {"atoms_in_a_cell": {"O": 70, "Sn": 35}, "density_g_per_cm3": 6.86, "r²SCAN_permittivity_at_Γ_as_a_median_of_three_cells": {"static": 14.66, "optical": 4.26}, "gap_at_Γ_eV": {"r²SCAN": 1.22, "r²SCAN+rVV10": 1.19, "PBEsol": 0.62, "HSE06": 2.26, "DD-PBE0": 2.8}}, "definitions": "An energy of solution is that of moving one atom from its own crystal (fcc Cu, relaxed in each semilocal method on a dense mesh), or from the vacuum, to the lowest site found in a cell. Any electrons go to or from the middle of that method's gap. A real contact sets another Fermi level, and each eV higher adds the charge × 1 eV, so a negative energy needn't mean that the metal dissolves. A charge is the whole cell's, and needn't be the guest's oxidation state. Its images are corrected by Kumagai and Oba's scheme. Charges from −1 to +2 were tried. A learned potential relaxed over 100 starts in a cell, in its voids and its bonds, and at each charge r²SCAN relaxed the lowest few and some others. In cell 1 r²SCAN also started from low sites found there for Mg and Ag. In cell 2 r²SCAN also started from low sites found there for Ni and Ag. The guest replaces no atom, so a slow reaction with the film could end lower. A charge has values only if r²SCAN leaves no loose electron, hole or spin in the film in at least half of the cells, though the film's own bonds may take up or give a pair of electrons. A level under 0 or over the gap lies in a band. Two of the film's atoms count as bonded up to 0.33 Å over their covalent radii's sum, unless both are Si, Ge, B or P and they share two or more N, O or C neighbours. A bond is listed as broken or made only if their distance also changes by over 0.5 Å, and a metal's contacts with metals, Si or Ge aren't listed.", "stablest_charge_at_mid-gap": {"r²SCAN": "+2", "r²SCAN+rVV10": "+2", "PBEsol": "+2", "HSE06": "+2", "DD-PBE0": "+2"}, "its_mean_energy_of_solution_eV": {"from_its_crystal": {"r²SCAN": -2.44, "r²SCAN+rVV10": -2.56, "PBEsol": -2.11}, "from_the_free_atom": {"r²SCAN": -6.34, "r²SCAN+rVV10": -6.69, "PBEsol": -6.19, "HSE06": -6.47, "DD-PBE0": -6.44}}, "references'_moments_μB": {"the_free_atom": 1.0}, "methods_agree_on": {"the_sign_from_its_crystal": true, "the_sign_from_the_free_atom": true}, "by_charge": {"+2": {"mean_from_its_crystal_eV": {"r²SCAN": -2.44, "r²SCAN+rVV10": -2.56, "PBEsol": -2.11}, "mean_from_the_free_atom_eV": {"r²SCAN": -6.34, "r²SCAN+rVV10": -6.69, "PBEsol": -6.19, "HSE06": -6.47, "DD-PBE0": -6.44}, "r²SCAN_lowest_sites": {"cell 1": {"from_its_crystal_eV": -1.9, "charge_correction_in_that_eV": 0.47, "film's_bonds_changed": {"broken": {"Sn–O": 3}, "made": {"Sn–O": 2}}, "neighbours_Å": "O 1.91, O 1.97, O 1.97, O 2.01, O 2.16", "guest's_Bader_charge_e": 1.2, "cell's_moment_μB": 1.0, "guest's_Hirshfeld_moment_μB": 0.66, "highest_filled_level": {"over_the_film's_valence_edge_eV": -0.15, "share_on_the_guest": 0.51}, "atoms_within_3.6_Å_of_the_guest_xyz": "O -1.08 0.08 1.57; O 1.28 0.33 -1.46; O 1.14 1.31 0.93; O -1.32 -0.16 -1.51; O 0.99 -1.90 0.28; Sn -0.59 2.20 1.70; Sn -0.28 0.86 -2.83; O -1.98 2.30 0.19; Sn 2.39 -1.45 -1.29; Sn 2.65 1.67 -0.46; Sn -2.74 -0.98 1.62; O 2.57 -0.79 2.20; O 3.56 -0.13 -0.23"}, "cell 2": {"from_its_crystal_eV": -2.97, "charge_correction_in_that_eV": 0.23, "film's_bonds_changed": {"broken": {"Sn–O": 26}, "made": {"Sn–O": 21}}, "neighbours_Å": "O 1.88, O 1.93, O 1.98, O 2.08, O 2.19", "guest's_Bader_charge_e": 1.27, "cell's_moment_μB": 1.0, "guest's_Hirshfeld_moment_μB": 0.69, "highest_filled_level": {"over_the_film's_valence_edge_eV": 0.4, "share_on_the_guest": 0.58}, "atoms_within_3.6_Å_of_the_guest_xyz": "O -1.58 0.52 -0.87; O 1.57 -0.84 0.74; O 0.74 0.26 -1.82; O -1.45 -0.94 1.15; O -0.12 2.14 0.45; Sn -3.00 0.42 0.58; Sn -1.45 1.76 -2.41; O -0.64 -2.32 -2.33; Sn 0.89 -1.23 -3.14; O 2.00 -2.31 -1.69; Sn 3.23 -1.25 -0.43; O -0.52 -3.46 0.11; Sn 1.77 -1.56 2.61; Sn 2.11 1.65 -2.37; Sn -2.41 -2.63 0.21; O 2.80 1.80 1.34"}}}}, "charges_with_no_value": {"−1": "In r²SCAN an electron lies in the film, away from the guest, in most or all of the cells.", "0": "In r²SCAN an electron lies in the film, away from the guest, in most or all of the cells.", "+1": "In r²SCAN an electron lies in the film, away from the guest, in most or all of the cells."}, "doubts": ["Some of these results are doubtful; see the notes after them."], "notes_on_the_results": {"doubts": ["At charge +2, the cells' sites rank quite differently in HSE06 than in r²SCAN, so the mean there is probably too high, and its levels unsure."]}, "run_times": ["the guest's starting places, by geometry alone, 2 runs: 9 s each on 4 vCPUs (AMD EPYC).", "relaxations with a learned potential, and not DFT, 16 runs (106 atoms): 6 to 17 s each on one shared H100.", "relaxations at each charge, in r²SCAN at the searches' cutoff, in our DFT code, 2 runs (106 atoms): 710 to 1,052 s each on 16 vCPUs (AMD EPYC 9755, Intel Xeon).", "relaxations at each charge, in r²SCAN at the searches' cutoff, in our DFT code, 7 runs (106 atoms): 61 to 309 s each on 4 vCPUs (AMD EPYC, AMD EPYC 9755, Intel Xeon).", "single points in r²SCAN, then r²SCAN+rVV10, then PBEsol, with the search for lower states, in our DFT code, 6 runs (105 to 106 atoms): 126 to 378 s each on 8 vCPUs (AMD EPYC, AMD EPYC 9755, Intel Xeon).", "single points in HSE06, then DD-PBE0, with the search for lower states, in our DFT code, 2 runs (105 atoms): 25 to 34 s each on one H200.", "relaxations of the film with the guest taken out, in r²SCAN at the searches' cutoff, in our DFT code, 4 runs (105 atoms): 180 to 303 s each on 4 vCPUs (AMD EPYC 9755, Intel Xeon).", "single points in r²SCAN, with the search for lower states, in our DFT code, 4 runs (105 atoms): 55 to 724 s each on 8 vCPUs (AMD EPYC 9755, Intel Xeon).", "single points in HSE06, then DD-PBE0, with the search for lower states, in our DFT code (106 atoms): 463 s on 16 vCPUs (AMD EPYC).", "single points in HSE06, then DD-PBE0, with the search for lower states, in our DFT code, 3 runs (106 atoms): 29 to 39 s each on one H100.", "the free atom in r²SCAN, in our DFT code (1 atoms): 21 s on 8 vCPUs (AMD EPYC).", "the free atom in r²SCAN+rVV10, in our DFT code (1 atoms): 31 s on 8 vCPUs (AMD EPYC).", "the free atom in PBEsol, in our DFT code (1 atoms): 10 s on 8 vCPUs (AMD EPYC).", "the free atom in HSE06, in our DFT code (1 atoms): 35 s on 8 vCPUs (AMD EPYC).", "the free atom in DD-PBE0, in our DFT code (1 atoms): 31 s on 8 vCPUs (AMD EPYC).", "the guest's own crystal, relaxed in r²SCAN, in our DFT code (1 atoms): 8 s on 8 vCPUs (AMD EPYC).", "the guest's own crystal, relaxed in r²SCAN+rVV10, in our DFT code (1 atoms): 10 s on 8 vCPUs (AMD EPYC).", "the guest's own crystal, relaxed in PBEsol, in our DFT code (1 atoms): 7 s on 8 vCPUs (AMD EPYC)."]}